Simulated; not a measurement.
{"formula": "LaY2Mg3Pt3", "space_group": "Amm2", "property": "orbital make-up of the electronic states", "method": {"name": "r²SCAN, with Löwdin's projections of the states", "program": "our DFT code", "known_error": "In our tests on 61 crystals, our DFT code and VASP agreed within 0.05 eV on a centre and 1 point on a share nine times in ten, but another choice of orbitals often changes a share by 10 to 60% of itself, and typically moves a centre by 0.1 eV, or by 0.3 for an early metal's d and 0.7 for a metal's p."}, "notes": ["Our DFT code projects the states on free atoms' orbitals, made orthogonal by Löwdin's method, and our own script averages over energy, so counts and shares are approximate.", "A shell's centre is the mean energy of the middle 80% of its filled states, over all its element's atoms, and its marks are the means around their 10% and 90% points. Its count includes its share of the bonds, so a formally empty shell has one too.", "Energies are from the Fermi level, and states are counted down to −12 eV, or −17 for La 5d and Y 4d. A shell may have gaps between its marks, so its centre is a mean and needn't be a level. Weight in a distant band can pull a mark far out, and the centre too.", "Densities of states are of both spins, and are converged to about 5%, except beside narrow peaks and in dips. Those at the Fermi level are averaged over about 0.1 eV, so beside a steep edge they take in its tail.", "The rest of the states lies in shells that aren't named, such as most elements' outer s, or in no orbital, as between the atoms. Most metals' empty p shells aren't projected on, so their neighbours' counts and shares take in part of that weight.", "The d shells of La and Y are wide enough to take in part of the neighbours' states, so their weight in the filled states and at the Fermi level can be too high.", "The f shell of La is empty in the free atom, so its count is mixed in from other states, and its weight in the filled states and at the Fermi level depends much on the projection.", "These states are calculated without spin–orbit coupling, which would split Pt 5d."], "values": {"filled_shells": {"La 5d": {"electrons_per_atom": 2.5, "centre_eV": -2.49, "lower_mark_eV": -4.7, "upper_mark_eV": -0.2}, "La 4f": {"electrons_per_atom": 0.2, "centre_eV": -2.08, "lower_mark_eV": -3.9, "upper_mark_eV": -0.1}, "Y 4d": {"electrons_per_atom": 2.1, "centre_eV": -2.45, "lower_mark_eV": -4.5, "upper_mark_eV": -0.2}, "Pt 5d": {"electrons_per_atom": 9.2, "centre_eV": -3.52, "lower_mark_eV": -4.2, "upper_mark_eV": -2.9}}, "states_at_the_fermi_level_per_eV_per_atom": 0.7, "mean_states_per_eV_per_atom_in_ranges_from_the_fermi_level": {"−1.5 to 0 eV": 0.4, "−0.3 to 0 eV": 0.63, "0 to 0.3 eV": 0.79, "0 to 1.5 eV": 0.64}, "shares_at_the_fermi_level_percent": {"Y 4d": 36, "La 5d": 20, "Pt 5d": 7, "La 4f": 2, "the rest": 35}, "states_at_the_fermi_level_per_eV_per_atom_of_its_element": {"La 5d": 1.26, "La 4f": 0.14, "Y 4d": 1.13, "Pt 5d": 0.15}}, "structure": {"cell": {"a": 4.096, "b": 12.817, "c": 7.533}, "sites": [["La", "2a", 0, 0, 0], ["Y", "4d", 0, 0.2041, 0.3756], ["Mg", "2b", 0.5, 0, 0.3455], ["Mg", "4e", 0.5, 0.1232, 0.6985], ["Pt", "2a", 0, 0, 0.5741], ["Pt", "4e", 0.5, 0.1699, 0.0822]], "relaxed_in": "r²SCAN", "starting_structure": "a calculated one from the Open Quantum Materials Database"}, "ground_state": {"method": "r²SCAN", "program": "our DFT code", "energy_above_hull_meV_per_atom": 11, "magnetic_order": "none"}, "notes_on_the_results": {"notes": ["Within 1.5 eV of the Fermi level the density of states, per eV and atom and averaged over about 0.1 eV, is highest (0.81) at +0.20 eV. It stays above half of that from −0.68 to +1.33 eV. Within 1.5 eV of the Fermi level it is lowest (0.26) at −1.25 eV."]}, "run_times": {"this_property": ["Our DFT code, r²SCAN single point with density of states (9 atoms, 324 k-points, 1,600-point k-mesh for the density of states): 44 s on 16 vCPUs (AMD EPYC)."]}}